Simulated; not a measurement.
{"formula": "Ag5Al2", "space_group": "C2/m", "property": "relaxed structure and formation energy", "method": {"name": "r²SCAN", "program": "dft", "known_error": "On alloys and other crystals with few anions or none in our tests, it missed measured formation enthalpies by 0.05 eV per atom and volumes by 1.5% on average. Its competing phases and elements may have used any of our builds. Put on one zero, their energies agreed within 0.13 meV per atom in nine of ten, but about one magnetic run in fifty ended in another state."}, "notes": ["A learned potential took the relaxation's first steps, and DFT finished it. No distortion of lower symmetry was looked for, except any that an order of spins or orbitals brings, so the crystal may be unstable against one.", "The hull is built from a list of measured and predicted phases of these elements, in the same method. Most of those were relaxed by a learned potential and then loosely by DFT, which in a few left the potential's cell as it was.", "In our tests the cohesive energies of 22 transition metals missed by 0.4 eV per atom on average, and a compound carries its elements' errors in proportion.", "The states at the Fermi level are averaged over about 0.1 eV.", "A label such as Ag1 counts that element's sites, in the structure's order.", "The formation energy is relative to fcc Ag and fcc Al."], "values": {"formation_energy_eV_per_atom": -0.032, "energy_above_hull_meV_per_atom": 29, "cohesive_energy_eV_per_atom": 3.11, "band_gap_eV": 0.0, "states_at_fermi_level_per_eV_per_atom": 0.26, "unenhanced_sommerfeld_coefficient_mJ_per_K2_per_mol_of_atoms": 0.61, "density_g_per_cm3": 8.48, "volume_Å3_per_atom": 16.59, "magnetic_order": "none", "dimensions_of_bonding": 3, "is_polar": false, "nearest_neighbours_Å": {"Ag–Al": 2.75}, "neighbours": {"Ag1": "6 Al (2 at 2.82 and 4 at 2.87 Å) and 6 Ag (2 at 2.86 and 4 at 2.87 Å) [cuboctahedron]", "Ag2": "3 Al (1 at 2.75 and 2 at 2.91 Å) and 9 Ag at 2.80 to 2.99 Å [cuboctahedron]", "Ag3": "4 Al (2 at 2.78, 1 at 2.80 and 1 at 2.81 Å) and 8 Ag at 2.86 to 3.02 Å [cuboctahedron]", "Al": "10 Ag at 2.75 to 2.91 Å and 2 Al at 2.98 Å [cuboctahedron]"}, "lowest_mixture_of_other_formulas": [{"formula": "Ag3Al", "space_group": "R3", "share_of_atoms": 0.857, "formation_energy_eV_per_atom": -0.064, "structure_is_from": "the Materials Project"}, {"formula": "AgAl", "space_group": "Pmmn", "share_of_atoms": 0.143, "formation_energy_eV_per_atom": -0.043, "structure_is_from": "Alexandria"}], "energy_above_that_mixture_meV_per_atom": 29}, "structure": {"cell": {"a": 8.767, "b": 4.143, "c": 6.509, "beta": 100.75}, "sites": [["Ag", "2a", 0, 0, 0], ["Ag", "4i", 0.145, 0, 0.4315], ["Ag", "4i", 0.4274, 0, 0.2705], ["Al", "4i", 0.2816, 0, 0.8485]], "relaxed_in": "r²SCAN", "before_relaxation": {"source": "a calculated one from the Alexandria database", "space_group": "C2/m", "cell": {"a": 8.817, "b": 4.204, "c": 6.612, "beta": 101.77}, "sites": [["Ag", "2a", 0, 0, 0], ["Ag", "4i", 0.1444, 0, 0.4318], ["Ag", "4i", 0.425, 0, 0.2676], ["Al", "4i", 0.2833, 0, 0.8459]]}}, "notes_on_the_results": {"notes": ["Another structure of this formula, one from Alexandria in space group C2/c, lies 8 meV per atom below the crystal. That structure has a formation energy of −0.041 eV per atom and 16.6 Å³ per atom, and is listed with 14 atoms in its primitive cell. On its own mesh of k-points, that structure's gap is zero in r²SCAN.", "No lower state came from starting with parallel spins."]}, "run_times": {"relaxation_and_ground_state": ["The learned potential PET-MAD, first guess at the structure, which DFT may not use (7 atoms): 10 s on 4 vCPUs (AMD EPYC).", "r²SCAN single point, 4 runs (7 atoms): from 8 s (288 k-points, light settings) to 34 s (100 k-points, spin-polarised) on 4 vCPUs, summing to 66 s.", "r²SCAN single point (7 atoms, 784 k-points): 9 s on 16 vCPUs (AMD EPYC).", "r²SCAN relaxation, 2 runs (7 atoms): 14 s (384 k-points, 10 steps) and 16 s (784 k-points, 7 steps) on 16 vCPUs (AMD EPYC).", "r²SCAN single point with band energies (7 atoms, 400 k-points, bands at 482 k-points): 9 s on 16 vCPUs (AMD EPYC).", "Together these used 18 vCPU-minutes."]}}